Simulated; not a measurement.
{"step": "SiN(CH3)2* + H* → HN(CH3)2* + Si*", "face": "NbSi₂(10-12)", "about": "Part of a network of reactions for the thermal atomic layer deposition of NbSi2 on itself. The slab was cut from the crystal at rev-vdW-DF2's lattice (a = 4.810, c = 6.607 Å), and is 7.6 Å thick, with its lowest 52% of atoms held and Si outermost. In rev-vdW-DF2 it had the lowest surface energy, by only 1 to 3%, of 24 endings of 6 low-index faces that aren't polar, each in its smallest cell, at chemical potentials midway between those of the film's equilibria with its two neighbouring solids. In rev-vdW-DF2's tests of this slab with Cl, CO and an adatom, a finer k-mesh than the energies' moved an energy of adsorption by up to 0.006 eV (0.5%), a wider cell (where the site was the same) by 0.01 eV (1.0%), and more held layers by 0.03 eV (2.5%), where the percentages are of those energies' mean size.", "method": "Plane-wave PAW DFT in our DFT code. rev-vdW-DF2 made the structures and vibrations, from starts that learned potentials proposed, and r²SCAN+rVV10, optB88-vdW and RPBE are single points on those structures. optB88-vdW is close kin to rev-vdW-DF2, so their agreement shows little, and RPBE has no dispersion, so it binds large fragments too weakly. A star marks what is adsorbed. Each fragment is alone in its cell on a clean face, where a film that grows is crowded and rough. Energies are electronic, with no zero-point energy unless they say so. The slab is Nb27Si60, with its lowest 45 atoms held, in a cell of 1.53 nm² by 25 Å, with a dipole correction. Its k-mesh is 2×2 shifted for structures and 3×3 shifted for energies, which are extrapolated from a Gaussian smearing of 0.2 eV. Each energy had a search for lower electronic states. rev-vdW-DF2's also tested for a magnet, and the other methods have spin only where it found one. Wavenumbers are with the slab held still, so by the reduced mass the stretch of a bond to one of its atoms is too low, by up to about half where that atom is much the lighter. Reactants and products are each at their lowest found, and apart, from runs that aren't among those timed here. Atoms count as bonded within 1.22 times the sum of their covalent radii plus 0.1 Å, and hollows of different stacking aren't told apart.", "search": "The learned potential PET-MAD began 36 scans and 80 guesses with the bonds half made, and refined the lowest, which it also tried at 24 other places. Another learned potential climbed from 32 copies of the lowest tops. DFT tried 3 of the lowest paths, and a lower one may exist. Moves between sites and conformers are taken to be faster than the step. One calculator jumped between all these structures, which is the likely cause of any warning on its trajectory's energy.", "known_errors": ["Against 15 barriers of small molecules on Ru, Rh, Ir and NiAl, derived from measurements (three are those of functionals that match molecular beams, one of them RPBE), the mean absolute error was 0.41 eV (46% of the mean size) in rev-vdW-DF2, 0.50 (55%) in r²SCAN+rVV10, 0.35 (39%) in optB88-vdW and 0.16 (18%) in RPBE. On average rev-vdW-DF2 put the 7 from the gas 0.56 eV (77%) too low, the 5 splittings on the surface 0.29 eV (31%) too low and the 3 recombinations 0.28 eV (22%) too high. In rev-vdW-DF2, 29 differences between them of over 0.2 eV (0.87 on average) were 58% off, and 86% had the right sign. So rev-vdW-DF2 missed our pass mark (0.2 eV and 25%, with differences under 50% off and 85% right in sign). RPBE met it. Trends between faces are barely tested. No measured case had a halogen, a precursor or a large ligand, or was on Mo or a silicide.", "A random 162 steps were searched again on PET-MAD alone, about three times as hard and from another seed. In rev-vdW-DF2 its top was over 0.1 eV lower (about 14% of a typical barrier) in 24, and that much higher in 11. Only 10 of the lower ones were converged saddles that lead to the products, and those were at most 0.5 eV lower.", "As a test of the program alone, VASP made r²SCAN+rVV10 single points on the same structures for 1099 steps of smaller fragments without spin. Its barriers differed from our DFT code's by a mean 0.004 eV (0.6% of their mean size), and by at most 0.03."], "outcome": "The top is a saddle that was converged on DFT's forces, with a negative curvature along its mode. DFT relaxations from its two sides gave the structures before and after it. Those could stop at 0.05 eV/Å, so either may be a shelf and no true minimum. It's the highest point of a path of several stages, not all of which DFT followed.", "top_above_the_reactants_eV": {"rev-vdW-DF2": 1.37, "r²SCAN+rVV10": 1.46, "optB88-vdW": 1.4, "RPBE": 1.43, "range": "0.09 eV, 6% of their mean size (0.09 eV without RPBE)"}, "reaction_energy_eV": {"rev-vdW-DF2": 0.47, "r²SCAN+rVV10": 0.51, "optB88-vdW": 0.38, "RPBE": 0.49, "range": "0.13 eV, 28% of their mean size (0.13 eV without RPBE)", "signs": "agree"}, "rates": {"about": "By transition-state theory, at kT/h over the highest in free energy of the top and the two sides, with no tunnelling, diffusion or count of equivalent paths. Where two fragments meet, a constant is per site, and is to be multiplied by both coverages. The adsorbate's atoms vibrate harmonically on a rigid slab, with imaginary modes and those under 50 cm⁻¹ raised to that, which understates the entropy of what is loosely bound.", "°C": [200, 300, 400], "forward": {"rev-vdW-DF2_zero_point_change_to_the_top_eV": -0.05, "rev-vdW-DF2_prefactor_over_the_top_at_300_°C_per_s": "1.2e+12", "log10_rate_constant_per_s": {"rev-vdW-DF2": [-2.0, 0.5, 2.3], "r²SCAN+rVV10": [-3.0, -0.4, 1.5], "optB88-vdW": [-2.4, 0.2, 2.0], "RPBE": [-2.6, 0.0, 1.8], "range": [1.0, 0.9, 0.8], "range_without_RPBE": [1.0, 0.9, 0.8]}}, "backward": {"rev-vdW-DF2_zero_point_change_to_the_top_eV": -0.22, "rev-vdW-DF2_prefactor_over_the_top_at_300_°C_per_s": "4.8e+12", "log10_rate_constant_per_s": {"rev-vdW-DF2": [5.3, 6.7, 7.6], "r²SCAN+rVV10": [4.8, 6.2, 7.2], "optB88-vdW": [4.0, 5.6, 6.7], "RPBE": [4.9, 6.3, 7.3], "range": [1.3, 1.1, 0.9], "range_without_RPBE": [1.3, 1.1, 0.9]}}}, "in_rev-vdW-DF2": {"apart": {"SiN(CH3)2*": "Si to 2 Nb and 2 Si", "H*": "H to 1 Nb and 1 Si", "HN(CH3)2*": "N to 1 Si", "Si*": "Si to 1 Nb and 3 Si"}, "along_the_path": {"before": {"eV_against_the_top_on_the_structures_mesh": -1.2, "parting_N5–Si10_Å": 1.71, "forming_N5–H11_Å": 4.41, "bonded": "Si to 2 Nb and 2 Si; H to 1 Nb and 1 Si"}, "top": {"eV_against_the_top_on_the_structures_mesh": 0.0, "parting_N5–Si10_Å": 1.83, "forming_N5–H11_Å": 1.5, "bonded": "Si to 2 Nb and 3 Si; H to 1 Si"}, "after": {"eV_against_the_top_on_the_structures_mesh": -0.77, "parting_N5–Si10_Å": 1.98, "forming_N5–H11_Å": 1.03, "bonded": "Si to 2 Nb and 3 Si"}}, "at_the_top": {"bonds_to_the_slab_Å": {"Si10–Si(s)": [2.44, 2.56, 2.92], "Si10–Nb(s)": [2.59, 2.64], "H11–Si(s)": [1.74]}, "own_bonds_Å": {"C1–N5": 1.47, "N5–C6": 1.47, "N5–Si10": 1.83}, "bader_charge_e": -0.18, "bader_charges_e": {"C1": 0.31, "N5": -1.29, "C6": 0.31, "Si10": 0.39}, "work_function_eV": {"clean": 4.98, "with_it": 4.11}, "d_band_centre_of_the_bonded_atoms_when_clean_eV": 0.62, "largest_move_of_a_slab_atom_Å": 0.12, "wavenumbers_cm-1": "1267i 59 94 94 152 188 192 204 220 328 354 394 600 832 903 1027 1073 1091 1142 1177 1221 1386 1412 1428 1432 1442 1452 2915 2919 2979 2983 3007 3015", "structure_Å": "C1 0.00 0.00 3.31; H2 0.54 -0.76 2.73; H3 -0.82 -0.49 3.86; H4 0.69 0.46 4.03; N5 -0.51 1.03 2.39; C6 -1.14 2.17 3.09; H7 -1.44 2.92 2.35; H8 -2.02 1.84 3.66; H9 -0.41 2.61 3.78; Si10 -1.21 0.50 0.79; H11 0.70 1.53 1.68; Si(s) -1.81 -0.23 -1.97; Nb(s) -0.95 2.21 -1.21; Nb(s) 0.45 -0.69 -0.79; Si(s) -3.28 1.15 -0.35; Si(s) -1.87 -1.83 -0.04; Si(s) 1.43 1.73 0.11"}}, "run_times": ["a search for a fragment's poses with the learned potential PET-MAD (97 atoms): 617 s on 16 vCPUs (Intel Xeon).", "a search for a step's saddles with the learned potential PET-MAD (98 atoms): 3,230 s on 16 vCPUs (AMD EPYC).", "rev-vdW-DF2 search for a saddle and its ends in our DFT code, with the learned potential PET-MAD choosing the steps (98 atoms): 1,348 s on 16 vCPUs (Intel Xeon).", "rev-vdW-DF2 relaxation of a slab in our DFT code (87 atoms): 33 s on 16 vCPUs (AMD EPYC).", "rev-vdW-DF2 single point on a slab in our DFT code, with a search for lower electronic states, 3 runs (87 to 98 atoms): 16 to 382 s each on 16 vCPUs (AMD EPYC, Intel Xeon).", "r²SCAN+rVV10 single point on a slab in our DFT code, with a search for lower electronic states, 2 runs (87 to 98 atoms): 89 to 621 s each on 16 vCPUs (AMD EPYC, Intel Xeon).", "optB88-vdW single point on a slab in our DFT code, with a search for lower electronic states, 2 runs (87 to 98 atoms): 48 to 161 s each on 16 vCPUs (AMD EPYC, Intel Xeon).", "RPBE single point on a slab in our DFT code, with a search for lower electronic states, 2 runs (87 to 98 atoms): 24 to 93 s each on 16 vCPUs (AMD EPYC, Intel Xeon).", "searches for saddles and their ends with a learned potential, and not DFT (98 atoms): 29 s on one shared H100.", "rev-vdW-DF2 force constants of an adsorbate by finite differences in our DFT code, 2 runs (98 atoms): 842 to 1,837 s each on 16 vCPUs (Intel Xeon)."]}